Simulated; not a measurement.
{"formula": "SiC", "crystal": "4H-SiC", "space_group": "P6_3mc", "property": "how much a point defect lowers the lattice thermal conductivity", "of": {"defect": "O between the atoms", "charge": -2, "unpaired_electrons": 0, "masses_amu": {"O": 16.0}, "1e20_per_cm3_as_percent_of_the_atoms": 0.1}, "series": ["Defects between the atoms in 4H-SiC, at a charge of −2, as scatterers of heat", "O between the atoms in 4H-SiC, at each charge, as a scatterer of heat", "O between the atoms in different crystals, at a charge of −2, as a scatterer of heat"], "method": {"programs": "VASP 6.6.1 for the forces, phono3py 4.13 for three-phonon scattering and the Boltzmann equation, FourPhonon 1.3 for four-phonon scattering, and our own scripts for the sum over the three lowest branches, isotope scattering (by Tamura's formula), relaxations, force constants and T-matrix", "steps": ["The defect's spin and starting structure were taken from a separate search of ours in VASP, among several structures. By that search's energies in r²SCAN, set against HSE06's band edges, this is its stable charge for Fermi levels from 2.48 to 3.14 eV above the valence-band top, in a gap of 3.14 eV.", "It was relaxed in r²SCAN in supercells of 72 and 256 sites, and from r²SCAN's structure in HSE06 and in PBEsol in 72, each at that method's own lattice constants, in a uniform background charge. Since one k-point can distort a defect in the small supercell, r²SCAN relaxed it there with 3 symmetric ones, and the force that one alone then leaves was taken out of the other two methods' relaxations. Its distances and stretching constants are given for the large supercell in r²SCAN, and for the small one in the other two.", "In each of those, force constants were calculated for the guest and its first neighbours, and for any far-moved or spin-bearing atoms and their neighbours, by moves of ±0.02 Å, with symmetry used for equivalent atoms. HSE06 and PBEsol take the change from the small supercell to the large one from r²SCAN. Further out, to about 8 Å, the change in the force constants comes from the defect's strain and the pure crystal's third-order constants.", "Each phonon's rate of scattering is the T-matrix's, which holds to all orders for one defect in an endless crystal (after Mingo and others, 2010). It's averaged over the defect's orientations, multiplied by the concentration, and added to the phonon's other rates. A rate that is given for a frequency is a weighted mean over the phonons within about 12% of it, each scaled to it as the fourth power (or within about 20% and as the square, for the pure crystal's). So near a sharp resonance it can be far from the rate at that very frequency. Mass and bonds interfere, so their separate parts don't add up to the whole. A resonance here is a frequency at which one scattering channel's phase shift rises through an odd multiple of π/2, where that channel scatters as strongly as it can. It may be sharp or very broad, and is counted only if the shift goes on by at least 0.1π before it falls back. The shifts are found with the crystal's spectrum smoothed over about 0.2% of its highest frequency, so a resonance that needs a sharper feature of that spectrum, such as a flat band's edge, isn't counted. In 200 tests on coarser grids of frequencies and wavevectors, 96% gave the same result within 3%. In the others the lowest resonance moved by up to 60%, or was found on only one grid.", "The pure crystal was relaxed in each method, at 0 K and with no thermal expansion. HSE06's was relaxed in r²SCAN with the hybrid's change in the forces and stress added, as found in a supercell of 72 atoms.", "Its harmonic force constants come from moving each atom by ±0.02 Å, in r²SCAN in a supercell of 256 atoms. HSE06's and PBEsol's are those, plus the method's own difference from r²SCAN in 72 atoms. Each supercell has one k-point, away from Γ, and a cutoff of 420 eV. The dipoles' long-range part has VASP's Born charges in PBEsol, and the electronic permittivity in r²SCAN from our DFT code. It's multiplied by 1.02 in HSE06 and 0.92 in PBEsol, as fitted to their distant force constants.", "Its third- and fourth-order constants were fitted to the forces in small, randomly shaken supercells, in r²SCAN and in PBEsol. HSE06 has no fit of its own. It takes r²SCAN's, with the third order multiplied by 1.03, the ratio of the two methods' cubic forces in one shaken supercell.", "The conductivity is the lattice's alone, with three-phonon, four-phonon and natural isotope scattering, and is a mean over directions unless one is named. Relaxation times were summed over a mesh of 3,703 wavevectors, except in the three lowest branches, which our own script summed over 6,000 distinct ones that crowd towards Γ. There the three- and four-phonon rates are interpolated, with the three-phonon ones near Γ calculated on meshes two and four times as fine. For longer waves than were calculated, both are taken to fall as the square of the frequency. What the full solution of the Boltzmann equation adds to the relaxation times' result was taken from a mesh of 1,125 wavevectors, and the tunnelling between branches was added."], "known_error": "This method missed our pass mark against measurements at 300 K. For 11 impurities that give few free carriers, r²SCAN's added thermal resistivity is typically off by a factor of 1.6, either way, where the mark was 1.5. The worst three are off by 2.5 to 3, and the conductivity itself typically by 22%. Of 21 pairs of their samples that differ clearly, 15 are in the right order. A twelfth impurity gave no result. No interstitial is in that check. It's much worse for dopants that give free carriers. For five in Si, 3C-SiC and GaN, the measured added resistivity is typically four times r²SCAN's, and can be far more, probably because the carriers' own scattering is left out. So these values aren't those of a crystal with that many free carriers. The change in the force constants is cut off beyond the nearest atoms, in every method alike. Against r²SCAN's own forces for a frozen sound wave, on ten dopants, that put the bonds' part of the scattering off by about 10% in the middle of the acoustic band, and by a typical factor of 1.5 (2.7 at worst) at the lowest frequencies tested, either way. Against published calculations of 12 defects, r²SCAN's added resistivity is within 40% for nine. For three shallow dopants it's about two to four times smaller than theirs, which we haven't explained."}, "results": {"r²SCAN": {"mean_conductivity_at_300_K_without_free_carriers_W_per_m_K": {"pure": 412, "1e17 per cm³": 412, "1e18 per cm³": 408, "1e19 per cm³": 377, "1e20 per cm³": 252, "1e21 per cm³": 102}, "defects_per_cm3_that_lower_it_by": {"a tenth": 1.2e+19, "half": 1.9e+20}, "with_1e20_defects_per_cm3": {"fall_at_300_K_percent": 39, "added_thermal_resistivity_at_300_K_m_K_per_kW": 1.5, "conductivity_at_300_K_with_part_of_the_scattering_W_per_m_K": {"the change of the bonds alone, as if the guest had no mass": 274}, "other_conductivities_W_per_m_K": {"across c, at 300 K": {"pure": 438, "with_defects": 261}, "along c, at 300 K": {"pure": 360, "with_defects": 235}, "at 200 K": {"pure": 898, "with_defects": 447}, "at 400 K": {"pure": 260, "with_defects": 177}, "at 600 K": {"pure": 150, "with_defects": 114}, "with boundaries that limit free paths to 20 nm, at 300 K": {"pure": 32.1, "with_defects": 26.2}, "with boundaries that limit free paths to 100 nm, at 300 K": {"pure": 93.8, "with_defects": 61.3}, "with boundaries that limit free paths to 1000 nm, at 300 K": {"pure": 233, "with_defects": 131}}, "below_which_half_of_the_heat_is_carried_by_relaxation_times_at_300_K": {"frequency_THz": {"pure": 5.1}, "free_path_nm": {"pure": 700}}, "mean_scattering_rates_of_phonons_at_300_K_per_ns": {"2 THz": {"by_the_defects": 0.21, "by_their_bonds_alone": 0.19, "in_the_pure_crystal": 1.9}, "3 THz": {"by_the_defects": 1.1, "by_their_bonds_alone": 0.92, "in_the_pure_crystal": 6.6}, "4 THz": {"by_the_defects": 3.3, "by_their_bonds_alone": 2.8, "in_the_pure_crystal": 6.6}, "6 THz": {"by_the_defects": 18, "by_their_bonds_alone": 13, "in_the_pure_crystal": 22}, "8 THz": {"by_the_defects": 80, "by_their_bonds_alone": 47, "in_the_pure_crystal": 30}, "12 THz": {"by_the_defects": 66, "by_their_bonds_alone": 55, "in_the_pure_crystal": 100}}}, "lowest_resonance": "none up to 13 THz, below which over 90% of the pure crystal's heat is carried", "the_guest's_neighbours": [{"to": "1 Si", "distance_Å": 1.77, "stretching_constant_eV_per_Å2": 7.5}, {"to": "3 Si", "distance_Å": 1.79, "stretching_constant_eV_per_Å2": 5.5}, {"to": "3 C", "distance_Å": 2.31, "stretching_constant_eV_per_Å2": 9.0}, {"to": "3 C", "distance_Å": 2.32, "stretching_constant_eV_per_Å2": 8.4}], "principal_stiffnesses_against_moving_that_atom_alone_eV_per_Å2": {"O": [23.2, 23.2, 26.5]}}, "HSE06": {"mean_conductivity_at_300_K_without_free_carriers_W_per_m_K": {"pure": 454, "1e17 per cm³": 453, "1e18 per cm³": 449, "1e19 per cm³": 414, "1e20 per cm³": 271, "1e21 per cm³": 107}, "defects_per_cm3_that_lower_it_by": {"a tenth": 1.2e+19, "half": 1.7e+20}, "with_1e20_defects_per_cm3": {"fall_at_300_K_percent": 40, "added_thermal_resistivity_at_300_K_m_K_per_kW": 1.5, "conductivity_at_300_K_with_part_of_the_scattering_W_per_m_K": {"the change of the bonds alone, as if the guest had no mass": 295}, "other_conductivities_W_per_m_K": {"across c, at 300 K": {"pure": 482, "with_defects": 280}, "along c, at 300 K": {"pure": 396, "with_defects": 253}, "at 200 K": {"pure": 973, "with_defects": 470}, "at 400 K": {"pure": 287, "with_defects": 192}, "at 600 K": {"pure": 165, "with_defects": 125}, "with boundaries that limit free paths to 20 nm, at 300 K": {"pure": 33.0, "with_defects": 27.0}, "with boundaries that limit free paths to 100 nm, at 300 K": {"pure": 98.2, "with_defects": 63.7}, "with boundaries that limit free paths to 1000 nm, at 300 K": {"pure": 251, "with_defects": 138}}, "below_which_half_of_the_heat_is_carried_by_relaxation_times_at_300_K": {"frequency_THz": {"pure": 5.1}, "free_path_nm": {"pure": 820}}, "mean_scattering_rates_of_phonons_at_300_K_per_ns": {"2 THz": {"by_the_defects": 0.21, "by_their_bonds_alone": 0.18, "in_the_pure_crystal": 1.8}, "3 THz": {"by_the_defects": 1.0, "by_their_bonds_alone": 0.9, "in_the_pure_crystal": 6.0}, "4 THz": {"by_the_defects": 3.3, "by_their_bonds_alone": 2.7, "in_the_pure_crystal": 5.9}, "6 THz": {"by_the_defects": 18, "by_their_bonds_alone": 12, "in_the_pure_crystal": 20}, "8 THz": {"by_the_defects": 78, "by_their_bonds_alone": 47, "in_the_pure_crystal": 30}, "12 THz": {"by_the_defects": 68, "by_their_bonds_alone": 57, "in_the_pure_crystal": 91}}}, "lowest_resonance": "none up to 13 THz, below which over 90% of the pure crystal's heat is carried", "the_guest's_neighbours": [{"to": "1 Si", "distance_Å": 1.77, "stretching_constant_eV_per_Å2": 7.4}, {"to": "3 Si", "distance_Å": 1.79, "stretching_constant_eV_per_Å2": 5.4}, {"to": "3 C", "distance_Å": 2.3, "stretching_constant_eV_per_Å2": 9.2}, {"to": "3 C", "distance_Å": 2.31, "stretching_constant_eV_per_Å2": 8.5}], "principal_stiffnesses_against_moving_that_atom_alone_eV_per_Å2": {"O": [23.5, 23.5, 26.9]}}, "PBEsol": {"mean_conductivity_at_300_K_without_free_carriers_W_per_m_K": {"pure": 415, "1e17 per cm³": 414, "1e18 per cm³": 410, "1e19 per cm³": 378, "1e20 per cm³": 245, "1e21 per cm³": 95.9}, "defects_per_cm3_that_lower_it_by": {"a tenth": 1.2e+19, "half": 1.7e+20}, "with_1e20_defects_per_cm3": {"fall_at_300_K_percent": 41, "added_thermal_resistivity_at_300_K_m_K_per_kW": 1.7, "conductivity_at_300_K_with_part_of_the_scattering_W_per_m_K": {"the change of the bonds alone, as if the guest had no mass": 266}, "other_conductivities_W_per_m_K": {"across c, at 300 K": {"pure": 440, "with_defects": 253}, "along c, at 300 K": {"pure": 363, "with_defects": 229}, "at 200 K": {"pure": 888, "with_defects": 420}, "at 400 K": {"pure": 262, "with_defects": 174}, "at 600 K": {"pure": 151, "with_defects": 114}, "with boundaries that limit free paths to 20 nm, at 300 K": {"pure": 31.6, "with_defects": 25.6}, "with boundaries that limit free paths to 100 nm, at 300 K": {"pure": 92.0, "with_defects": 59.2}, "with boundaries that limit free paths to 1000 nm, at 300 K": {"pure": 230, "with_defects": 127}}, "below_which_half_of_the_heat_is_carried_by_relaxation_times_at_300_K": {"frequency_THz": {"pure": 4.9}, "free_path_nm": {"pure": 850}}, "mean_scattering_rates_of_phonons_at_300_K_per_ns": {"2 THz": {"by_the_defects": 0.26, "by_their_bonds_alone": 0.23, "in_the_pure_crystal": 2.2}, "3 THz": {"by_the_defects": 1.3, "by_their_bonds_alone": 1.1, "in_the_pure_crystal": 6.0}, "4 THz": {"by_the_defects": 4.1, "by_their_bonds_alone": 3.4, "in_the_pure_crystal": 5.8}, "6 THz": {"by_the_defects": 24, "by_their_bonds_alone": 16, "in_the_pure_crystal": 23}, "8 THz": {"by_the_defects": 94, "by_their_bonds_alone": 64, "in_the_pure_crystal": 35}, "12 THz": {"by_the_defects": 58, "by_their_bonds_alone": 48, "in_the_pure_crystal": 100}}}, "lowest_resonance": "none up to 12 THz, below which over 90% of the pure crystal's heat is carried", "the_guest's_neighbours": [{"to": "1 Si", "distance_Å": 1.78, "stretching_constant_eV_per_Å2": 7.3}, {"to": "3 Si", "distance_Å": 1.8, "stretching_constant_eV_per_Å2": 5.3}, {"to": "3 C", "distance_Å": 2.3, "stretching_constant_eV_per_Å2": 8.4}, {"to": "3 C", "distance_Å": 2.32, "stretching_constant_eV_per_Å2": 7.7}], "principal_stiffnesses_against_moving_that_atom_alone_eV_per_Å2": {"O": [21.4, 21.4, 24.8]}}}, "agreement": "At 300 K, 1e20 of these defects per cm³ lower the mean conductivity by 39% in r²SCAN, 40% in HSE06 and 41% in PBEsol. So the methods agree closely on the added resistivity, whose largest value is 1.12 times the smallest. None of them has a resonance in the range that was searched.", "structure": {"host": {"cell_in_Å": {"r²SCAN": {"a": 3.076, "c": 10.071}, "HSE06": {"a": 3.069, "c": 10.048}, "PBEsol": {"a": 3.079, "c": 10.08}}, "sites_in_r²SCAN": [["Si", "2a", 0.0, 0.0, 0.0], ["Si", "2b", 0.3333, 0.6667, 0.25], ["C", "2a", 0.0, 0.0, 0.1874], ["C", "2b", 0.3333, 0.6667, 0.4381]], "starting_structure": "a calculated one from the Alexandria database"}, "the_guest's_place_in_r²SCAN_as_fractions_of_the_cell": [0.667, 0.333, 0.565], "nearby_atoms_in_r²SCAN_in_Å_from_the_guest_with_x_along_a_and_y_in_the_plane_of_a_and_b": [["O", 0.0, 0.0, 0.0], ["Si", 0.0, 0.0, 1.77], ["Si", -1.45, -0.84, -0.62], ["Si", 1.45, -0.84, -0.62], ["Si", 0.0, 1.68, -0.62], ["C", -1.64, -0.95, 1.32], ["C", 1.64, -0.95, 1.32], ["C", 0.0, 1.89, 1.32], ["C", -1.63, 0.94, -1.37], ["C", 0.0, -1.88, -1.37], ["C", 1.63, 0.94, -1.37]]}, "notes": {"on all the methods": ["These values are for this defect alone, spread at random, with no clusters or precipitates. The higher concentrations may be far more than the crystal can dissolve.", "A charged defect comes with free carriers or with other defects that balance its charge, and their own scattering is left out, as is any heat that carriers conduct. For a shallow dopant, the free carriers can scatter more than the dopant does.", "The charge's pull on the ions is included only within the supercell. In 16 tests in r²SCAN, carrying it on to 11 Å by Coulomb's law typically raised the added resistivity by about 10% (from −4 to +21%), so it's probably a little low here, unless other charges screen that pull. The rates at the lowest frequencies typically rose by half, and at most nearly threefold, while some others fell. In 56 more tests it moved the lowest resonance by over 10% in about a tenth, and at most by a factor of two.", "Spin–orbit coupling is left out.", "In r²SCAN, the added resistivity at 1e20 per cm³ changes by 2.1% without the finest mesh of wavevectors, by relaxation times.", "The pure crystal's own force constants and scattering rates were calculated once beforehand, in 392 core-hours, which the runs below leave out.", "VASP prints its BRMIX warning once in a charged cell's first, rough run, since that starts from neutral atoms' density. That one is harmless."]}, "run_times": ["r²SCAN relaxation in VASP, 2 runs (73 to 257 atoms): 302 to 1,945 s each on 32 vCPUs (AMD EPYC).", "r²SCAN relaxation in VASP (73 atoms): 67 s on 16 vCPUs (AMD EPYC).", "r²SCAN force constants in VASP (73 atoms): 882 s on 16 vCPUs (AMD EPYC).", "the change in the force constants, and the supercell's stability, 4 runs: 1 to 2 s each on 4 vCPUs (AMD EPYC, Intel Xeon).", "r²SCAN force constants in VASP, 5 runs (257 atoms): 1,169 to 3,104 s each on 32 vCPUs (AMD EPYC, Intel Xeon).", "the T-matrix, and the Boltzmann equation in phono3py, 3 runs: 291 to 442 s each on 16 vCPUs (AMD EPYC).", "the scattering's phase shifts, for any resonances, 3 runs: 83 to 104 s each on 16 vCPUs (AMD EPYC).", "HSE06 relaxation in VASP (73 atoms): 202 s on 16 vCPUs (AMD EPYC).", "HSE06 force constants in VASP (73 atoms): 2,054 s on 16 vCPUs (AMD EPYC).", "PBEsol relaxation in VASP (73 atoms): 86 s on 16 vCPUs (AMD EPYC).", "PBEsol force constants in VASP (73 atoms): 498 s on 16 vCPUs (AMD EPYC)."]}